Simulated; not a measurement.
{"formula": "Zn2MnO3", "space_group": "Cc", "property": "magnetocrystalline anisotropy and orbital moments", "method": {"name": "r²SCAN with spin–orbit coupling, in the projected form, by second variation, without the spins' canting", "program": "dft", "known_error": "On insulators with first-row d³ or high-spin d⁵ ions in our tests, it missed the measured anisotropy by up to 0.35 meV per magnetic atom. On eight of those in the DFT code, second variation missed by up to 0.13 meV, which was half of that crystal's measured value, and gave the wrong sign for one with a tiny anisotropy. r²SCAN has no unique form for spins that can tilt. On 60 random magnets with small cells, in the DFT code but with older PAW data and coarser k-meshes, the spin–orbit part in its multicollinear form, which we trust less, differed from the projected form's by a median of 21%, and had the other sign for 6."}, "notes": ["These values belong to the calculated collinear order, which may well not be the real one, and another order would have others.", "The anisotropy is for 0 K, and includes the dipolar energy.", "An element's sites are numbered as they come in the structure.", "The remaining notes are on the crystal's structure and ground state.", "In our tests on oxides of divalent Mn or Ni, the gap in r²SCAN with a U was mostly too narrow, by up to 1.8 eV.", "r²SCAN+U can choose the wrong magnetic order, or give one to a crystal that really has none."], "caution": "Some of these results are doubtful; see the notes after them.", "structure": {"cell": {"a": 5.656, "b": 9.817, "c": 5.626, "beta": 109.21}, "sites": [["Zn", "4a", 0.0001, 0.0839, -0.0004], ["Zn", "4a", 0, 0.247, 0.5], ["Mn", "4a", 0.0005, 0.4172, 0.9979], ["O", "4a", 0.115, 0.0819, 0.371], ["O", "4a", 0.13, 0.2447, 0.8721], ["O", "4a", 0.1317, 0.4099, 0.3817]], "relaxed_in": "r²SCAN+U (U = 1.7 eV on Mn)", "starting_structure": "a calculated one from the Alexandria database"}, "values": {"anisotropy_constant_MJ_per_m3": 0.095, "anisotropy_energy_meV_per_magnetic_atom": 0.044, "easy_axis": "[1 0 0.18]", "hard_axis": "[0.16 0 1]", "direction_is_clear_of_the_known_error": false}, "ground_state": {"method": "r²SCAN+U", "program": "dft", "energy_above_hull_meV_per_atom": 19, "magnetic_order": "antiferromagnetic"}, "notes_on_the_results": {"notes": ["In the calculated order, spins are opposed in all of the Mn–Mn pairs at 3.25 Å and in all at 4.63 Å. The real crystal's pattern can be another.", "Spin–orbit coupling is added to the collinear state by second variation. In r²SCAN the spin moments within atomic spheres are Mn ±3.96, O1 ±0.05, O2 ±0.05 μB. This calculation leaves out the U, so its moments and gap differ from the ground state's. Without spin–orbit coupling, and on a rough k-mesh, the gap is about 0.5 eV.", "The easiest direction comes out as [1 0 0.18]. Spins along b cost 0.044 meV per magnetic atom more, and along [0.16 0 1], the hardest, 0.098. The barrier between the first two is K = 0.095 MJ/m³, to within about 0.001 from the k-points and their smearing. K is less than semilocal functionals usually miss by in an insulator, so which direction is easier isn't settled.", "In meV per magnetic atom, the energy along b less that along [1 0 0.18] is made of +0.0191 from spin–orbit coupling in second variation and +0.0244 from the dipolar fields between the atoms (without a sample's shape). Half the change in each element's spin–orbit energy is Zn +0.0052, Mn +0.0137, O +0.0001. That splits what two elements cause together equally between them, and would add up to the first part if second order were exact.", "Orbital moments projected on orthogonalised (Löwdin) atomic orbitals are all under 0.002 μB.", "The dipolar part is summed over the spin density of the run without spin–orbit coupling. It leaves out each atom's field on itself, taking an atom to be all the points that lie nearest to it. With touching spheres as the atoms, it would be +0.0256 meV per magnetic atom, in place of +0.0244.", "In its projected form, r²SCAN sees the spin density only along the direction that is being tested, so a tilt of the spins away from that direction has no exchange field. Symmetry lets the spins cant when they lie along some of these directions. The projected form leaves out the energy of that canting, which can exceed the whole anisotropy, and reverse its sign. Second variation in the multicollinear form, which includes canting but can also give an ion a false anisotropy, above all one of spin ½, would make the whole energy along b less that along [1 0 0.18] +0.043 meV per magnetic atom, in place of +0.044.", "The finest k-mesh has 1,000 points, with a smearing of 0.05 eV. The directions are compared by their free energies at that smearing. The PAW data and the cutoff, of 594 eV, are the defaults of the DFT code."]}, "run_times": {"this_property": ["r²SCAN single point (12 atoms, 5×5×5 k-mesh, spin-polarised): 53 s on 4 vCPUs (Intel Xeon).", "NumPy and SciPy, dipolar sum over the spin density: 8 s on 4 vCPUs (Intel Xeon).", "r²SCAN single point with force-theorem magnetic anisotropy, continued from the converged state, 2 runs (12 atoms, 5×5×5 k-mesh, 10×10×10 k-mesh for the non-self-consistent bands, spin-polarised): 8.0 to 9.6 min each on 4 vCPUs (Intel Xeon).", "Together these used 74 vCPU-minutes."]}}